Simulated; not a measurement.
{"material": "amorphous Hf₉₀Al₅La₅ oxide", "nominal_atomic_percent": {"Al": 1.69, "Hf": 30.51, "La": 1.69, "O": 66.1}, "how_its_cells_were_made": "The learned potential PET-MAD-S 1.6 cooled 6 melts of about 99 atoms (starting temperature 4300 to 4500 K) at 94 to 99 K/ps, with its pressure corrected to DFT's, to 45% of their starting temperature, and then to 300 K in a few ps. VASP, in r²SCAN+rVV10 without spin, then relaxed each glass's atoms and volume at 0 K. Springs kept the hot anions from pairing. So fast a quench leaves more disorder than a real glass has, and the composition may really crystallise or unmix.", "cell": "Number 2 of 6. One cell's values scatter about the glass's.", "atoms_in_the_cell": {"Al": 1, "Hf": 31, "La": 1, "O": 65}, "structure": {"method": "A learned potential's quench, last relaxed in r²SCAN+rVV10 by our DFT code.", "cubic_cell_side_angstrom": 10.747, "positions_angstrom": {"Al": [[10.4, 6.39, 2.82]], "Hf": [[3.39, 1.28, 3.19], [9.82, 4.17, 10.25], [7.44, 2.3, 3.44], [8.04, 5.9, 5.58], [6.92, 9.15, 3.98], [2.08, 4.33, 4.69], [7.54, 6.01, 1.9], [10.58, 8.64, 5.37], [7.79, 1.47, 9.69], [1.83, 4.79, 1.45], [10.67, 1.47, 1.3], [1.51, 7.17, 10.13], [1.45, 8.81, 2.13], [9.04, 0.29, 6.36], [4.41, 8.85, 9.54], [5.16, 4.4, 3.97], [3.17, 1.49, 10.73], [6.14, 10.64, 1.19], [0.02, 5.01, 7.16], [9.52, 7.7, 8.37], [5.93, 8.02, 6.87], [3.62, 9.08, 4.59], [1.34, 2.12, 8.31], [4.49, 4.22, 7.76], [2.49, 7.06, 7.02], [4.49, 7.52, 1.79], [9.01, 8.73, 0.68], [1.33, 1.16, 5.58], [7.07, 5.96, 9.22], [5.05, 4.52, 0.66], [7.5, 3.1, 6.86]], "La": [[4.56, 0.65, 7.23]], "O": [[0.93, 5.29, 10.34], [1.34, 3.29, 6.35], [0.76, 5.04, 3.26], [5.52, 4.44, 9.52], [1.89, 2.37, 4.06], [8.09, 7.78, 9.88], [1.25, 1.29, 10.09], [7.01, 4.1, 4.82], [9.15, 4.28, 6.29], [1.38, 5.84, 5.8], [9.38, 6.8, 1.4], [5.13, 2.37, 3.66], [3.38, 3.42, 0.57], [9.78, 6.87, 6.14], [6.76, 7.36, 5.0], [3.39, 0.43, 5.09], [3.0, 7.68, 3.2], [3.97, 4.5, 5.61], [3.52, 5.96, 0.72], [7.67, 0.93, 7.74], [5.67, 9.56, 8.12], [7.97, 3.3, 8.83], [2.79, 8.54, 0.56], [3.93, 0.04, 9.55], [2.73, 8.14, 8.73], [5.05, 9.16, 3.03], [0.25, 3.51, 1.12], [5.56, 9.65, 5.51], [5.36, 7.1, 8.65], [9.16, 2.0, 2.56], [3.32, 4.43, 3.0], [4.31, 0.67, 1.5], [1.94, 1.44, 1.69], [1.12, 6.82, 1.51], [9.87, 9.37, 7.3], [2.39, 10.15, 3.22], [8.02, 1.75, 5.28], [5.55, 2.65, 6.95], [6.57, 5.04, 7.21], [10.58, 10.02, 1.46], [10.61, 8.3, 10.11], [8.78, 5.87, 3.64], [9.49, 2.06, 10.51], [7.7, 7.24, 7.44], [5.41, 8.89, 0.49], [8.53, 9.48, 5.08], [1.81, 8.68, 5.76], [6.18, 1.62, 0.04], [6.95, 0.35, 2.98], [9.25, 5.64, 8.71], [0.67, 6.84, 8.13], [6.05, 6.36, 0.49], [4.15, 7.54, 6.0], [3.33, 2.66, 8.65], [0.04, 7.99, 3.51], [5.53, 6.18, 2.94], [6.52, 4.0, 2.15], [10.7, 10.67, 4.94], [8.07, 4.95, 0.2], [7.95, 10.43, 0.12], [2.19, 0.62, 7.27], [0.09, 3.64, 8.6], [7.54, 8.35, 2.18], [10.51, 1.42, 7.04], [2.98, 5.44, 8.04]]}}, "density": {"method": "The volume that VASP's r²SCAN+rVV10 gave after the learned potential's quench.", "known_error": "It was 4% from the measured density (root mean square) in 45 oxide glasses and dense films.", "g_per_cm3": 9.01}, "thermal_conductivity": {"method": "Calculated by the harmonic theory of Allen and Feldman, in r²SCAN+rVV10 without spin, by our plane-wave PAW DFT code. That relaxed the cell's atoms again at its volume, to 0.003 eV/Å, and found its force constants by perturbation theory, at 500 eV and Γ. They were interpolated to 4×4×4 wavevectors, with the long-ranged forces of the Born charges. A mode's diffusivity sums its couplings to the others by the heat flux, and we gave that sum's delta function a Gaussian's standard deviation of 1.1 meV, which is four spacings of the lower half of the modes. The modes have Bose–Einstein statistics, and the structure is frozen at every temperature. Anharmonicity, the long free paths of sound waves, any electrons' heat and a film's interfaces are left out.", "known_error": "It usually reads low, and it failed its check on films. For about 55 bulk oxide glasses at room temperature, it gave a median 0.8 of the measured value, and 0.65 to 1.1 for eight in ten. About a quarter of those were measured as diffusivities, which we multiplied by our own heat capacities. For 19 oxide and nitride films the median was 0.8 too, but that range was 0.5 to 1.6, and it predicted the changes between one laboratory's films no better than assuming none. In–Zn and In–Ga–Zn oxides read 0.45 to 0.75, and no oxide of Hf or Zr could be checked. Other temperatures are nearly unchecked, and the cold values can be much lower still, as Si₃N₄'s was at 100 K.", "at_300_k_w_per_m_k": 0.828, "along_x_y_and_z_at_300_k_w_per_m_k": [0.868, 0.757, 0.859], "by_temperature_w_per_m_k": {"100 K": 0.403, "150 K": 0.557, "200 K": 0.677, "250 K": 0.764, "300 K": 0.828, "400 K": 0.908, "500 K": 0.953, "600 K": 0.98}}, "dielectric_response": {"method": "Perturbation theory in r²SCAN+rVV10 by our DFT code, on a shifted 2×2×2 mesh, with the ions' part from the harmonic modes at Γ. One soft mode can dominate that part in a cell.", "known_error": "These weren't themselves checked against measurements. In 356 oxide cells both constants were a median 2% above those of a method in VASP, whose static constant erred by about 25% against measured oxides. That one was 1.6 to 1.8 times too high for five of nine films with much La or Zr, and only 0.4 to 0.6 of the four highest measured constants, those of Nb₂O₅, SrTa₂O₆, LaLuO₃ and a bismuth borate.", "electronic_dielectric_constant": 4.26, "static_dielectric_constant": 18.0, "mean_born_charges_e": {"Al": 3.12, "Hf": 4.98, "La": 4.25, "O": -2.49}}, "run_times": ["r²SCAN+rVV10 relaxation, perturbation theory with a field and Allen–Feldman sums in our DFT code (98 atoms): 785 s on 16 vCPUs (AMD EPYC)."]}